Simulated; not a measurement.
{"step": "Ti(HCl)N* → TiN* + HCl*", "face": "TiN(100)", "about": "Part of a network of reactions for the thermal atomic layer deposition of TiN on itself. The slab was cut from the crystal at rev-vdW-DF2's lattice (a = 4.230 Å), and is 6.4 Å thick, with its lowest 50% of atoms held and N and Ti outermost. In rev-vdW-DF2 it had the lowest surface energy of 6 endings with the film's own formula, of 6 low-index faces that aren't polar, each in its smallest cell. In rev-vdW-DF2's tests of this slab with Cl, CO and an adatom, a finer k-mesh than the energies' moved an energy of adsorption by up to 0.03 eV (1.4%), a wider cell (where the site was the same) by 0.010 eV (0.5%), and more held layers by 0.12 eV (6.2%), where the percentages are of those energies' mean size. Its low work function can bring the program's warning of density in the vacuum, but 7.5 Å more vacuum moved the energies of NH₃, NH₂ and Br by under 0.001 eV (0.1% of their binding). Vibrations are taken on a rigid slab, so by the reduced mass the stretch of a bond to one of its N, other than H's, can be a quarter or more too low.", "method": "Plane-wave PAW DFT in our DFT code. rev-vdW-DF2 made the structures and vibrations, from starts that learned potentials proposed, and r²SCAN+rVV10, optB88-vdW and RPBE are single points on those structures. optB88-vdW is close kin to rev-vdW-DF2, so their agreement shows little, and RPBE has no dispersion, so it binds large fragments too weakly. A star marks what is adsorbed. Each fragment is alone in its cell on a clean face, where a film that grows is crowded and rough. Energies are electronic, with no zero-point energy unless they say so. The slab is Ti48N48, with its lowest 48 atoms held, in a cell of 1.07 nm² by 25 Å, with a dipole correction. Its k-mesh is 2×2 shifted for structures and 3×3 for energies, which are extrapolated from a Gaussian smearing of 0.2 eV. Each energy had a search for lower electronic states. rev-vdW-DF2's also tested for a magnet, and the other methods have spin only where it found one. Wavenumbers are with the slab held still, so by the reduced mass the stretch of a bond to one of its atoms is too low, by up to about half where that atom is much the lighter. Reactants and products are each at their lowest found, and apart, from runs that aren't among those timed here. Atoms count as bonded within 1.22 times the sum of their covalent radii plus 0.1 Å, and hollows of different stacking aren't told apart.", "search": "The learned potential PET-MAD began 36 scans and 80 guesses with the bonds half made, and refined the lowest. Another learned potential climbed from 32 copies of the lowest tops. DFT tried 1 of the lowest paths, and a lower one may exist. Moves between sites and conformers are taken to be faster than the step. One calculator jumped between all these structures, which is the likely cause of any warning on its trajectory's energy.", "known_errors": ["Against 15 barriers of small molecules on Ru, Rh, Ir and NiAl, derived from measurements (three are those of functionals that match molecular beams, one of them RPBE), the mean absolute error was 0.41 eV (46% of the mean size) in rev-vdW-DF2, 0.50 (55%) in r²SCAN+rVV10, 0.35 (39%) in optB88-vdW and 0.16 (18%) in RPBE. On average rev-vdW-DF2 put the 7 from the gas 0.56 eV (77%) too low, the 5 splittings on the surface 0.29 eV (31%) too low and the 3 recombinations 0.28 eV (22%) too high. In rev-vdW-DF2, 29 differences between them of over 0.2 eV (0.87 on average) were 58% off, and 86% had the right sign. So rev-vdW-DF2 missed our pass mark (0.2 eV and 25%, with differences under 50% off and 85% right in sign). RPBE met it. Trends between faces are barely tested. No measured case had a halogen, a precursor or a large ligand, or was on Mo or a silicide.", "In all 26 whole reactions that were checked against tabulated enthalpies (of metal halides, carbonyls and RuO₄), all four methods put the way from the gaseous precursor to the film too far uphill, by a mean 1.6 to 1.9 eV a molecule (47% to 57% of the mean size). Their spread doesn't show this error, and how it's shared among the steps is unknown.", "A random 162 steps were searched again on PET-MAD alone, about three times as hard and from another seed. In rev-vdW-DF2 its top was over 0.1 eV lower (about 14% of a typical barrier) in 24, and that much higher in 11. Only 10 of the lower ones were converged saddles that lead to the products, and those were at most 0.5 eV lower.", "As a test of the program alone, VASP made r²SCAN+rVV10 single points on the same structures for 1099 steps of smaller fragments without spin. Its barriers differed from our DFT code's by a mean 0.004 eV (0.6% of their mean size), and by at most 0.03."], "outcome": "On the lowest proposed path DFT couldn't converge this step's saddle, so the barrier is only an estimate, which may be too high or too low. The top is no stationary point: DFT relaxed it with its reacting coordinates held where PET-MAD's path was highest, and with springs on any other bond within the adsorbate that was about to part. ", "in_rev-vdW-DF2": {"apart": {"TiN*": "Ti to 1 N and 4 Ti; N to 1 Ti"}, "along_the_path": {"top": {"eV_against_the_top_on_the_structures_mesh": 0.0, "parting_Ti1–Cl2_Å": 3.45, "bonded": "Ti to 1 N and 4 Ti; N to 1 Ti"}}, "at_the_top": {"bonds_to_the_slab_Å": {"Ti1–N(s)": [1.94], "Ti1–Ti(s)": [2.77, 2.88, 2.96, 3.1], "N4–Ti(s)": [1.87]}, "own_bonds_Å": {"Ti1–H3": 2.08, "Cl2–H3": 1.59, "Ti1–N4": 1.75}, "bader_charge_e": -0.65, "bader_charges_e": {"Ti1": 1.26, "Cl2": -0.53, "H3": -0.17, "N4": -1.21}, "work_function_eV": {"clean": 3.17, "with_it": 3.96}, "d_band_centre_of_the_bonded_atoms_when_clean_eV": 0.79, "largest_move_of_a_slab_atom_Å": 0.4, "wavenumbers_cm-1": "472i 195i 61 72 144 197 238 292 354 571 774 785", "structure_Å": "Ti1 0.00 0.00 1.92; Cl2 2.73 2.01 2.53; H3 1.34 1.59 1.89; N4 -1.74 -0.05 2.06; Ti(s) -2.19 -0.24 0.25; Ti(s) -0.47 2.31 -0.09; Ti(s) 2.08 0.66 -0.09; Ti(s) 0.35 -2.02 -0.11; N(s) -0.06 0.13 -0.01"}}, "notes": ["Ti(HCl)N* has no energy, as it relaxed to TiHNCl*.", "HCl* has no energy, as it relaxed to Cl* + H*."], "run_times": ["a search for a fragment's poses with the learned potential PET-MAD (100 atoms): 940 s on 16 vCPUs (Intel Xeon).", "a search for a step's saddles with the learned potential PET-MAD (100 atoms): 3,606 s on 16 vCPUs (AMD EPYC).", "rev-vdW-DF2 search for a saddle and its ends in our DFT code, with the learned potential PET-MAD choosing the steps (100 atoms): 828 s on 16 vCPUs (AMD EPYC).", "rev-vdW-DF2 relaxation of a slab in our DFT code (96 atoms): 72 s on 16 vCPUs (Intel Xeon).", "rev-vdW-DF2 single point on a slab in our DFT code, with a search for lower electronic states, 3 runs (96 to 100 atoms): 53 to 408 s each on 16 vCPUs (AMD EPYC, Intel Xeon).", "r²SCAN+rVV10 single point on a slab in our DFT code, with a search for lower electronic states, 2 runs (96 to 100 atoms): 141 to 476 s each on 16 vCPUs (AMD EPYC, Intel Xeon).", "optB88-vdW single point on a slab in our DFT code, with a search for lower electronic states, 2 runs (96 to 100 atoms): 53 to 66 s each on 16 vCPUs (AMD EPYC).", "RPBE single point on a slab in our DFT code, with a search for lower electronic states, 2 runs (96 to 100 atoms): 62 to 125 s each on 16 vCPUs (AMD EPYC, Intel Xeon).", "searches for saddles and their ends with a learned potential, and not DFT (100 atoms): 14 s on one shared H100.", "rev-vdW-DF2 force constants of an adsorbate by finite differences in our DFT code (100 atoms): 484 s on 16 vCPUs (Intel Xeon)."]}